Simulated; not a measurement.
{"material": "amorphous Nb₀.₈Hf₀.₂O₂.₄ on Ge", "family": "amorphous insulators on silicon, germanium and other cubic channels", "design": {"channel": "Ge", "host": "Nb", "guest": "Hf", "share": 0.2, "nitrogen": 0}, "what": "one cell of amorphous Nb₀.₈Hf₀.₂O₂.₄", "formula": "Hf6Nb24O72", "method": "Quenched from the melt with the learned potential PET-MAD, which also gave the vibrations, and relaxed with its cell in r²SCAN (our DFT code). The gap with vibrations is from one snapshot, so its difference from the gap at rest is noisy. A gap is at Γ. It passes over one filled level for every 20 anions, and up to as many empty ones that are spread over fewer than ten atoms. Our DFT code is version 0.2.0, and VASP is version 6.6.1, in our patched build r10. PET-MAD gives forces in two ways, as the gradient of its energy and by a quicker direct prediction, which needn't agree with it. This cell was quenched with the gradient, and the glasses in the method's own check against measurements with the direct forces. The optical permittivity is from r²SCAN in VASP.", "check_against_measurements": {"summary": "This method failed its check, against internal photoemission from one group on 12 channels and photoemission from seven groups on silicon. Between channels, a change in the insulator's conduction edge over the channel's valence edge was 0.68 eV off (root mean square), where 0.5 was allowed and predicting no change gives 0.70. A change of insulator was 0.69 eV off for electrons, against 0.64, and 0.87 for holes, against 0.92. Without silica, both were about twice as far off as predicting no change. Against internal photoemission, the conduction edges of insulators other than silica lay 0.5 eV too low on silicon, on average, and 0.5 eV too high on germanium. Barriers for holes were 0.7 eV too high on average, and Al₂O₃'s and HfO₂'s on silicon 0.9 to 2.3 eV too high. Nine of the alloy channels weren't compared, SiGe among them. The channel's gap, which the barrier for electrons subtracts, is unchecked, as are the density, the permittivity and the bonds.", "properties": {}}, "caveats": ["By our own rule, a cell is partly crystallised if its cations' strongest Bragg peak is over half a perfect crystal's. Glassy ones have 0.15 to 0.4 of it, and some lie between.", "The hybrid's gaps of these glasses can miss those of real films by about 2 eV either way. Silica's is 9.9 eV against a measured 8.9 (Afanas'ev and Stesmans, 2000)."], "quench_ps": 13.8, "partly_crystallised": false, "density_g_cm3": 4.406, "optical_permittivity_zz": 3.831, "gap_ev": {"r2scan": 3.447, "hse06": 4.482, "dielectric_dependent_pbe0": 5.347, "dielectric_dependent_pbe0_with_vibrations": 5.163}, "cations": {"Hf": {"anions_around": 6.0, "median_bond_angstrom": 2.089}, "Nb": {"anions_around": 5.375, "median_bond_angstrom": 1.947}}, "largest_force_left_ev_angstrom": 0.039, "structure_from_learned_potential": {"lattice_angstrom": [[11.93, 0.0, 0.0], [0.0, 11.93, 0.0], [0.0, 0.0, 11.93]], "sites_fractional": [["O", 0.3199, 0.4203, 0.4458], ["O", 0.5773, 0.1557, 0.0566], ["O", 0.0051, 0.3995, 0.7722], ["O", 0.4986, 0.8063, 0.9042], ["Nb", 0.6787, 0.4683, 0.882], ["O", 0.0877, 0.0027, 0.4759], ["O", 0.6554, 0.4599, 0.7329], ["O", 0.0361, 0.1212, 0.2517], ["O", 0.1721, 0.8017, 0.5931], ["Nb", 0.917, 0.3457, 0.9025], ["Hf", 0.7399, 0.1323, 0.9973], ["Nb", 0.0537, 0.5145, 0.6779], ["O", 0.1922, 0.5425, 0.3211], ["O", 0.0068, 0.9579, 0.7396], ["Hf", 0.3255, 0.1425, 0.7556], ["O", 0.5571, 0.39, 0.9609], ["O", 0.9104, 0.0639, 0.0502], ["Nb", 0.4214, 0.9574, 0.5342], ["O", 0.6406, 0.1015, 0.2974], ["O", 0.2082, 0.9405, 0.2539], ["O", 0.9574, 0.8254, 0.9242], ["O", 0.3853, 0.2825, 0.1326], ["O", 0.9447, 0.803, 0.581], ["O", 0.2805, 0.6233, 0.5094], ["Nb", 0.3546, 0.8572, 0.9139], ["O", 0.8755, 0.8315, 0.1606], ["Nb", 0.0445, 0.6096, 0.2945], ["Nb", 0.8375, 0.8015, 0.3044], ["O", 0.3111, 0.3108, 0.6839], ["O", 0.3792, 0.2187, 0.8999], ["O", 0.67, 0.2382, 0.649], ["O", 0.0817, 0.7508, 0.3669], ["O", 0.0055, 0.4556, 0.3561], ["O", 0.3977, 0.9279, 0.3851], ["Nb", 0.4775, 0.2617, 0.0087], ["Hf", 0.5725, 0.5495, 0.603], ["O", 0.1482, 0.4239, 0.5576], ["Hf", 0.2991, 0.7056, 0.6612], ["Nb", 0.399, 0.3312, 0.2862], ["Nb", 0.3341, 0.8768, 0.2288], ["O", 0.4109, 0.5667, 0.6741], ["O", 0.7109, 0.9862, 0.1018], ["Nb", 0.8386, 0.8876, 0.0004], ["O", 0.5551, 0.0415, 0.5477], ["O", 0.3195, 0.0514, 0.6007], ["Nb", 0.0072, 0.1206, 0.405], ["Nb", 0.0266, 0.1551, 0.0931], ["Nb", 0.6336, 0.0722, 0.7207], ["Nb", 0.7061, 0.2627, 0.281], ["O", 0.6397, 0.1394, 0.8558], ["O", 0.5722, 0.3232, 0.243], ["O", 0.7909, 0.9976, 0.9001], ["O", 0.6362, 0.611, 0.9018], ["O", 0.3144, 0.8457, 0.0659], ["O", 0.9609, 0.1579, 0.583], ["O", 0.4977, 0.6085, 0.4554], ["O", 0.4712, 0.9595, 0.1787], ["O", 0.7694, 0.2967, 0.9344], ["O", 0.6683, 0.2436, 0.4499], ["O", 0.0347, 0.6226, 0.1525], ["O", 0.8772, 0.6461, 0.3436], ["O", 0.4112, 0.8217, 0.6126], ["Nb", 0.315, 0.4437, 0.6122], ["Hf", 0.95, 0.7965, 0.7563], ["O", 0.7233, 0.7926, 0.9706], ["Nb", 0.3647, 0.5984, 0.378], ["O", 0.0851, 0.2499, 0.4286], ["O", 0.6112, 0.9205, 0.7542], ["O", 0.9134, 0.905, 0.3823], ["O", 0.4891, 0.3974, 0.5772], ["O", 0.154, 0.1511, 0.7455], ["O", 0.4366, 0.2317, 0.4023], ["O", 0.7187, 0.5444, 0.5085], ["O", 0.1437, 0.1057, 0.0264], ["O", 0.7892, 0.3938, 0.3316], ["O", 0.6835, 0.8479, 0.3043], ["O", 0.0199, 0.6451, 0.755], ["O", 0.7794, 0.0673, 0.6487], ["O", 0.5945, 0.6875, 0.6973], ["O", 0.8503, 0.1547, 0.4003], ["Nb", 0.0093, 0.1098, 0.7263], ["Nb", 0.7939, 0.2034, 0.5537], ["O", 0.7904, 0.7735, 0.7623], ["O", 0.4851, 0.1599, 0.6991], ["O", 0.2756, 0.7606, 0.8213], ["O", 0.8414, 0.4868, 0.902], ["Nb", 0.6425, 0.7698, 0.8191], ["O", 0.4163, 0.4862, 0.2701], ["Nb", 0.6185, 0.9734, 0.2236], ["Nb", 0.1553, 0.3942, 0.3948], ["O", 0.3462, 0.7255, 0.287], ["Hf", 0.526, 0.2371, 0.5474], ["O", 0.8527, 0.3533, 0.55], ["O", 0.2112, 0.5478, 0.7064], ["O", 0.998, 0.3092, 0.031], ["O", 0.7778, 0.22, 0.1517], ["Nb", 0.0612, 0.8445, 0.4932], ["O", 0.343, 0.9966, 0.8459], ["O", 0.2359, 0.3164, 0.2827], ["O", 0.9605, 0.5486, 0.5555], ["Nb", 0.8459, 0.4808, 0.4541], ["O", 0.9297, 0.1945, 0.8318]]}, "structure_after_r2scan": {"lattice_angstrom": [[12.166, 0.223, -0.217], [0.223, 11.65, 0.396], [-0.217, 0.396, 11.863]], "sites_fractional": [["O", 0.3203, 0.4188, 0.4401], ["O", 0.5795, 0.1451, 0.0976], ["O", 0.0288, 0.3926, 0.7747], ["O", 0.5036, 0.7873, 0.8904], ["Nb", 0.6886, 0.4567, 0.8783], ["O", 0.0917, 0.997, 0.4768], ["O", 0.6527, 0.451, 0.7317], ["O", 0.0281, 0.1199, 0.2525], ["O", 0.1616, 0.7787, 0.5866], ["Nb", 0.9296, 0.3409, 0.8935], ["Hf", 0.7347, 0.1454, 0.0203], ["Nb", 0.0678, 0.5132, 0.6772], ["O", 0.182, 0.5494, 0.318], ["O", 0.0231, 0.9436, 0.7439], ["Hf", 0.3348, 0.1372, 0.753], ["O", 0.5692, 0.3811, 0.962], ["O", 0.9016, 0.0633, 0.0483], ["Nb", 0.4044, 0.9687, 0.5243], ["O", 0.6518, 0.1071, 0.3096], ["O", 0.1977, 0.9556, 0.2105], ["O", 0.9424, 0.8318, 0.9243], ["O", 0.3987, 0.2841, 0.1234], ["O", 0.9364, 0.8104, 0.5832], ["O", 0.2849, 0.6154, 0.5092], ["Nb", 0.3625, 0.8376, 0.9103], ["O", 0.8754, 0.8319, 0.163], ["Nb", 0.0324, 0.6105, 0.2903], ["Nb", 0.841, 0.8148, 0.3107], ["O", 0.3183, 0.3077, 0.6876], ["O", 0.3843, 0.2099, 0.9004], ["O", 0.6671, 0.2265, 0.6604], ["O", 0.048, 0.7595, 0.3574], ["O", 0.004, 0.4549, 0.3581], ["O", 0.3547, 0.9373, 0.3822], ["Nb", 0.4888, 0.2502, 0.0013], ["Hf", 0.5688, 0.5459, 0.5957], ["O", 0.1561, 0.422, 0.5536], ["Hf", 0.3018, 0.7018, 0.6622], ["Nb", 0.3959, 0.333, 0.274], ["Nb", 0.3255, 0.8891, 0.2217], ["O", 0.4179, 0.5627, 0.6731], ["O", 0.7165, 0.9831, 0.1066], ["Nb", 0.8303, 0.893, 0.0029], ["O", 0.5363, 0.0393, 0.5148], ["O", 0.3208, 0.0801, 0.5892], ["Nb", 0.002, 0.1209, 0.4058], ["Nb", 0.025, 0.1425, 0.0894], ["Nb", 0.6586, 0.0824, 0.7673], ["Nb", 0.7083, 0.2727, 0.2924], ["O", 0.6099, 0.1654, 0.8939], ["O", 0.5759, 0.3367, 0.2517], ["O", 0.7683, 0.0256, 0.8955], ["O", 0.653, 0.6061, 0.8971], ["O", 0.3344, 0.8379, 0.0637], ["O", 0.9676, 0.1497, 0.5821], ["O", 0.4926, 0.6075, 0.4445], ["O", 0.4678, 0.9667, 0.196], ["O", 0.7815, 0.2929, 0.925], ["O", 0.6676, 0.2457, 0.4617], ["O", 0.0108, 0.6199, 0.1474], ["O", 0.8666, 0.6461, 0.3519], ["O", 0.398, 0.8294, 0.6145], ["Nb", 0.3247, 0.4431, 0.6055], ["Hf", 0.9474, 0.7895, 0.7595], ["O", 0.7211, 0.8063, 0.9615], ["Nb", 0.3568, 0.5964, 0.3717], ["O", 0.0876, 0.2452, 0.4233], ["O", 0.6206, 0.9294, 0.7566], ["O", 0.9074, 0.9302, 0.3818], ["O", 0.4889, 0.3904, 0.5751], ["O", 0.163, 0.1371, 0.7442], ["O", 0.4396, 0.2331, 0.3961], ["O", 0.7186, 0.5516, 0.5147], ["O", 0.1325, 0.0899, 0.017], ["O", 0.7873, 0.4047, 0.3436], ["O", 0.6916, 0.8597, 0.3021], ["O", 0.0277, 0.6394, 0.7573], ["O", 0.8005, 0.0748, 0.6795], ["O", 0.5947, 0.6896, 0.6815], ["O", 0.8489, 0.1706, 0.4072], ["Nb", 0.0209, 0.1006, 0.7293], ["Nb", 0.7982, 0.2047, 0.5647], ["O", 0.7914, 0.7617, 0.7606], ["O", 0.4981, 0.1338, 0.7075], ["O", 0.2786, 0.7449, 0.8218], ["O", 0.8498, 0.4831, 0.8776], ["Nb", 0.644, 0.7632, 0.8051], ["O", 0.4033, 0.4935, 0.2578], ["Nb", 0.6144, 0.9962, 0.2203], ["Nb", 0.1566, 0.3917, 0.3935], ["O", 0.3239, 0.7329, 0.286], ["Hf", 0.5278, 0.2186, 0.5488], ["O", 0.8483, 0.3533, 0.5691], ["O", 0.2209, 0.5398, 0.7058], ["O", 0.0021, 0.3052, 0.0324], ["O", 0.7766, 0.2353, 0.16], ["Nb", 0.0495, 0.8419, 0.4918], ["O", 0.3465, 0.9833, 0.8425], ["O", 0.2369, 0.3212, 0.278], ["O", 0.9648, 0.5475, 0.5558], ["Nb", 0.8429, 0.4943, 0.4584], ["O", 0.9467, 0.1906, 0.8318]]}, "run_times": ["r²SCAN and HSE06 on the channel's crystal in our DFT code (8 atoms): 44 s on 16 vCPUs (Intel Xeon).", "melt and quench of the insulator on the channel with PET-MAD, 10 runs (223 atoms): 582 to 1,349 s each on 16 vCPUs (AMD EPYC, Intel Xeon).", "r²SCAN relaxation of the stack in our DFT code, 10 runs (223 atoms): 328 to 590 s each on 16 vCPUs (AMD EPYC, Intel Xeon).", "melt, quench and vibrations of the glass with PET-MAD, on its energy's gradient, 6 runs (102 atoms): 3,603 to 4,443 s each on 4 vCPUs (AMD EPYC).", "r²SCAN relaxation of the glass in our DFT code, 6 runs (102 atoms): 138 to 469 s each on 16 vCPUs (AMD EPYC, Intel Xeon).", "levels of the glass in our DFT code, once with HSE06 and twice with dielectric-dependent PBE0, 6 runs (102 atoms): 282 to 791 s each on 16 vCPUs (AMD EPYC, Intel Xeon)."]}